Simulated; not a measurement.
{"formula": "C15H13NO3", "space_group": "P-1", "property": "electric field gradients and quadrupole couplings", "method": {"name": "r²SCAN+rVV10", "program": "dft", "known_error": "In our tests on 74 crystals, 83 quadrupole couplings of various elements lay typically 10% from the measured ones, and within 25% four times in five, though small ones can be far off."}, "notes": ["The gradients are for atoms at rest. Vzz is the tensor's principal value of largest size. A coupling is the size of eQVzz/h, for the isotope's tabulated quadrupole moment Q (Stone, IAEA, INDC(NDS)-0833, 2021). A site's number counts its element's sites in the structure's order.", "Our tests had no ²H, and no ¹⁴N in a molecule. Where water or a CH₃, NH₃ or NH₄ group turns, a measured coupling is an average, and can be far smaller."], "caution": "Some of these results are doubtful; see the notes after them.", "values": {"sites": {"C1": {"Vzz_1e21_V_per_m2": 0.53, "asymmetry": 0.67}, "C2": {"Vzz_1e21_V_per_m2": 4.81, "asymmetry": 0.12}, "C3": {"Vzz_1e21_V_per_m2": -3.21, "asymmetry": 0.87}, "C4": {"Vzz_1e21_V_per_m2": 3.25, "asymmetry": 0.29}, "C5": {"Vzz_1e21_V_per_m2": 2.57, "asymmetry": 0.68}, "C6": {"Vzz_1e21_V_per_m2": -2.2, "asymmetry": 0.15}, "C7": {"Vzz_1e21_V_per_m2": 3.53, "asymmetry": 0.02}, "C8": {"Vzz_1e21_V_per_m2": 0.91, "asymmetry": 0.51}, "C9": {"Vzz_1e21_V_per_m2": 2.85, "asymmetry": 0.09}, "C10": {"Vzz_1e21_V_per_m2": 1.9, "asymmetry": 0.58}, "C11": {"Vzz_1e21_V_per_m2": 1.76, "asymmetry": 0.9}, "C12": {"Vzz_1e21_V_per_m2": -2.75, "asymmetry": 0.58}, "C13": {"Vzz_1e21_V_per_m2": 3.23, "asymmetry": 0.09}, "C14": {"Vzz_1e21_V_per_m2": 3.29, "asymmetry": 0.98}, "C15": {"Vzz_1e21_V_per_m2": 1.03, "asymmetry": 0.14}, "H1": {"Vzz_1e21_V_per_m2": 2.81, "asymmetry": 0.02, "isotope": "2H", "quadrupole_coupling_size_MHz": 0.194, "highest_NQR_line_MHz": 0.147}, "H2": {"Vzz_1e21_V_per_m2": 2.67, "asymmetry": 0.08, "isotope": "2H", "quadrupole_coupling_size_MHz": 0.184, "highest_NQR_line_MHz": 0.142}, "H3": {"Vzz_1e21_V_per_m2": 2.81, "asymmetry": 0.04, "isotope": "2H", "quadrupole_coupling_size_MHz": 0.194, "highest_NQR_line_MHz": 0.147}, "H4": {"Vzz_1e21_V_per_m2": 2.84, "asymmetry": 0.03, "isotope": "2H", "quadrupole_coupling_size_MHz": 0.196, "highest_NQR_line_MHz": 0.148}, "H5": {"Vzz_1e21_V_per_m2": 2.82, "asymmetry": 0.03, "isotope": "2H", "quadrupole_coupling_size_MHz": 0.195, "highest_NQR_line_MHz": 0.147}, "H6": {"Vzz_1e21_V_per_m2": 2.87, "asymmetry": 0.04, "isotope": "2H", "quadrupole_coupling_size_MHz": 0.198, "highest_NQR_line_MHz": 0.151}, "H7": {"Vzz_1e21_V_per_m2": 2.89, "asymmetry": 0.07, "isotope": "2H", "quadrupole_coupling_size_MHz": 0.2, "highest_NQR_line_MHz": 0.153}, "H8": {"Vzz_1e21_V_per_m2": 2.78, "asymmetry": 0.11, "isotope": "2H", "quadrupole_coupling_size_MHz": 0.192, "highest_NQR_line_MHz": 0.149}, "H9": {"Vzz_1e21_V_per_m2": 2.9, "asymmetry": 0.05, "isotope": "2H", "quadrupole_coupling_size_MHz": 0.201, "highest_NQR_line_MHz": 0.153}, "H10": {"Vzz_1e21_V_per_m2": 2.87, "asymmetry": 0.04, "isotope": "2H", "quadrupole_coupling_size_MHz": 0.199, "highest_NQR_line_MHz": 0.151}, "H11": {"Vzz_1e21_V_per_m2": 2.79, "asymmetry": 0.03, "isotope": "2H", "quadrupole_coupling_size_MHz": 0.193, "highest_NQR_line_MHz": 0.146}, "H12": {"Vzz_1e21_V_per_m2": 2.69, "asymmetry": 0.08, "isotope": "2H", "quadrupole_coupling_size_MHz": 0.186, "highest_NQR_line_MHz": 0.143}, "H13": {"Vzz_1e21_V_per_m2": 2.73, "asymmetry": 0.02, "isotope": "2H", "quadrupole_coupling_size_MHz": 0.189, "highest_NQR_line_MHz": 0.143}, "O1": {"Vzz_1e21_V_per_m2": 15.0, "asymmetry": 0.41, "isotope": "17O", "quadrupole_coupling_size_MHz": 9.28, "highest_NQR_line_MHz": 2.7}, "O2": {"Vzz_1e21_V_per_m2": -14.7, "asymmetry": 0.09, "isotope": "17O", "quadrupole_coupling_size_MHz": 9.13, "highest_NQR_line_MHz": 2.73}, "O3": {"Vzz_1e21_V_per_m2": -15.8, "asymmetry": 0.12, "isotope": "17O", "quadrupole_coupling_size_MHz": 9.78, "highest_NQR_line_MHz": 2.93}, "N": {"Vzz_1e21_V_per_m2": -4.69, "asymmetry": 0.26, "Vzz_axis": "at 88° to its shortest bond (to C)", "isotope": "14N", "quadrupole_coupling_size_MHz": 2.32, "highest_NQR_line_MHz": 1.88}}}, "structure": {"cell": {"a": 7.551, "b": 7.964, "c": 11.457, "alpha": 95.31, "beta": 104.28, "gamma": 117.31}, "sites": [["C", "2i", 0.1848, 0.131, 0.1579], ["C", "2i", 0.2063, 0.1448, 0.2929], ["C", "2i", 0.2421, 0.3617, 0.4621], ["C", "2i", 0.2428, 0.385, 0.7835], ["C", "2i", 0.2509, 0.5454, 0.742], ["C", "2i", 0.2533, 0.5996, 0.6247], ["C", "2i", 0.2423, 0.3797, 0.905], ["C", "2i", 0.255, 0.5454, 0.5072], ["C", "2i", 0.2524, 0.5303, 0.9837], ["C", "2i", 0.2675, 0.6996, 0.4452], ["C", "2i", 0.2618, 0.6982, 0.8219], ["C", "2i", 0.2706, 0.8391, 0.5268], ["C", "2i", 0.2642, 0.6936, 0.9424], ["C", "2i", 0.2719, 0.8515, 0.7554], ["C", "2i", 0.2841, 0.7111, 0.319], ["H", "2i", 0.0411, 0.1295, 0.1072], ["H", "2i", 0.0712, 0.0254, 0.3072], ["H", "2i", 0.1496, 0.5875, 0.2479], ["H", "2i", 0.175, -0.0042, 0.118], ["H", "2i", 0.239, 0.2689, 0.7243], ["H", "2i", 0.2382, 0.2555, 0.9384], ["H", "2i", 0.2552, 0.5226, 0.078], ["H", "2i", 0.2759, 0.9751, 0.5177], ["H", "2i", 0.2768, 0.8143, 1.0032], ["H", "2i", 0.2916, 0.8444, 0.2979], ["H", "2i", 0.3203, 0.2529, 0.1459], ["H", "2i", 0.3491, 0.1475, 0.3468], ["H", "2i", 0.4264, 0.711, 0.3132], ["O", "2i", 0.2188, 0.3259, 0.3407], ["O", "2i", 0.2492, 0.2494, 0.526], ["O", "2i", 0.2878, 0.0072, 0.7905], ["N", "2i", 0.2619, 0.7769, 0.6353]], "relaxed_in": "r²SCAN+rVV10", "starting_structure": "a measured one from the Crystallography Open Database"}, "ground_state": {"method": "r²SCAN+rVV10", "program": "dft", "energy_above_hull_meV_per_atom": 189, "magnetic_order": "none"}, "notes_on_the_results": {"notes": ["By Löwdin's projections, N's p orbital along the axis of Vzz holds 1.48 electrons, and the two across it 1.20 each on average. These counts move charge from anions to cations, so they compare only between sites with like neighbours, and to about 0.03 electron. In our tests such counts followed large changes of a gradient, but not always those of about 10%.", "Where the asymmetry is near 1, Vzz's sign and axis say little.", "The remaining notes are on the crystal's structure and ground state.", "Its volume ends 8% smaller than in the measured structure from which it began. The calculation leaves out thermal and zero-point expansion.", "In our tests on crystals of molecules, so narrow a gap in r²SCAN+rVV10 was typically 25 to 40% narrower than HSE06's, which may itself be too narrow."]}, "run_times": {"this_property": ["r²SCAN+rVV10 single point with electric field gradients (64 atoms, 75 k-points): 25 s on 16 vCPUs (AMD EPYC).", "r²SCAN+rVV10 single point (64 atoms, 75 k-points): 45 s on 16 vCPUs (AMD EPYC).", "Together these used 19 vCPU-minutes."]}}